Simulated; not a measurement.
{"formula": "EuF2", "space_group": "Fm-3m", "property": "the optical frequencies, with the atoms that move in each", "method": {"name": "lattice dynamics at Γ, starting from the crystal as relaxed in rev-vdW-DF2", "program": "VASP 6.6.1", "run_in": "rev-vdW-DF2", "as_run": ["VASP calculated the vibrations at Γ from displacements in rev-vdW-DF2, for the relaxed crystal, in its magnetic order."], "in_general": "The harmonic frequencies at the zone centre of the primitive cell are calculated in the ground state's own method and magnetic order, for a metal or an insulator. They leave out the longitudinal shift, anharmonicity and the rest of the zone, so they can't show that a crystal is stable. Against 15 or more crystals' measurements, r²SCAN's and HSE06's highest frequency was typically 2 or 3% off, more if soft. Our DFT code gives the force constants, or VASP the forces on displaced atoms, from which our own scripts take them. The scripts impose the crystal's symmetry and the acoustic sum rule, and find the modes.", "caveats": ["The ground state's runs didn't search the filling of the open d or f shell, so a state of lower energy, perhaps with a gap, may have been missed."]}, "notes": ["VASP calculated the vibrations at Γ from displacements in rev-vdW-DF2, for the relaxed crystal, in its magnetic order."], "structure": {"cell": {"a": 5.817}, "sites": [["Eu", "4a", 0, 0, 0], ["F", "8c", 0.25, 0.25, 0.25]], "relaxed_in": "rev-vdW-DF2", "starting_structure": "a measured one from the Crystallography Open Database"}, "values": {"lowest_optical_vibration_at_Γ_in_cm⁻¹": 173, "highest_vibration_at_Γ_without_the_longitudinal_shift_in_cm⁻¹": 278}, "notes_on_the_results": {"notes": ["Optical vibrations at Γ in cm⁻¹, each with the element that has the largest share of its kinetic energy: 173 (×3, 80% F), 278 (×3, 100% F).", "Each element's frequency in cm⁻¹, if one of its atoms moved in every primitive cell, all in step, with the other atoms held, as a root mean square over sites and directions: Eu 78 and F 225. The root mean square of all the frequencies at Γ, with the three acoustic ones as zero, is 189 cm⁻¹."]}, "run_times": {"this_calculation": ["VASP, rev-vdW-DF2 forces in one displaced cell for Γ phonons, 2 runs (3 atoms, 16×16×16 k-mesh, spin-polarised): 3.9 to 5.7 min each on 16 vCPUs (Intel Xeon)."]}}